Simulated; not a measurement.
{"material": "amorphous Be₀.₉Mg₀.₁O₁ on 4H-SiC", "family": "amorphous insulators on GaN and silicon carbide", "design": {"channel": "4H-SiC", "host": "Be", "guest": "Mg", "share": 0.1, "nitrogen": 0}, "what": "one periodic stack of amorphous Be₀.₉Mg₀.₁O₁ and 4H-SiC(0001), with two interfaces", "formula": "Be63Mg7C120H24O82Si120", "method": "Quenched from the melt with the learned potential PET-MAD, and partly relaxed in r²SCAN with the channel's inner planes held. The barriers use this stack's line-up, HSE06 edges for the channel, and dielectric-dependent PBE0 edges for the vibrating glass. The channel is two mirrored halves, whose backs are capped with hydrogen and face each other across a gap.", "check_against_measurements": {"summary": "Barriers for holes were compared with 18 photoemission values from three groups, mostly of simple oxides on GaN. A change of insulator within one group's values was 0.63 eV off, against 1.03 eV for predicting no change, but among the metal oxides alone it was hardly better than predicting no change. Barriers for electrons failed the same check (1.6 eV off, no better than no change), and oxynitrides, the interface's own dipole and the other properties are unchecked.", "properties": {"barrier for holes": {"bar": "missed, with an error in a change of 0.63 eV, where 0.5 was allowed and predicting no change gives 1.03", "least_change_taken_as_resolved": "0.65 eV"}}, "failed": {"barrier for electrons": "an error in a change of 1.63 eV, against a bar of 0.50 and 1.60 for predicting no change"}}, "known_limit": "Against 12 measured cases on GaN and SiC, ten of this method's conduction edges were within about 0.8 eV, as often high as low. MgO's was about 3 eV too low, and that of an oxide of Al and Ti 1.5 eV too high. So a change in the barrier for electrons between insulators was no better than predicting none.", "caveats": ["By our own rule, a cell is partly crystallised if its cations' strongest Bragg peak is over half a perfect crystal's. Glassy ones have 0.15 to 0.4 of it, and some lie between.", "The hybrid's gaps of these glasses can miss those of real films by about 2 eV either way. Silica's is 9.9 eV against a measured 8.9 (Afanas'ev and Stesmans, 2000), and MgO's barriers on GaN are 2.3 eV for holes and 0.1 for electrons, against a measured 1.2 and 2.8 (Supardan and colleagues, 2019)."], "quench_ps": 14.7, "partly_crystallised": false, "strongest_bragg_peak_of_the_cations": 0.149, "barriers_ev": {"electrons": 1.466, "holes": 3.308}, "r2scan_gap_at_one_k_point_ev": 2.788, "largest_force_left_ev_angstrom": 0.146, "structure_from_learned_potential": {"lattice_angstrom": [[9.228, 5.328, 0.0], [-9.228, 5.328, 0.0], [0.0, 0.0, 43.742]], "sites_fractional": [["Si", 0.9985, 0.5074, 0.629], ["Si", 0.1608, 0.8352, 0.6277], ["Si", 0.9983, 0.004, 0.6266], ["Si", 0.1714, 0.3405, 0.629], ["Si", 0.3341, 0.6715, 0.6284], ["Si", 0.3378, 0.1713, 0.6265], ["Si", 0.507, 0.5041, 0.626], ["Si", 0.6672, 0.8328, 0.6241], ["Si", 0.496, 0.0014, 0.6256], ["Si", 0.6669, 0.3325, 0.6258], ["Si", 0.8324, 0.6716, 0.6243], ["Si", 0.8281, 0.1649, 0.6247], ["C", 0.1665, 0.6693, 0.6135], ["C", 0.3298, 0.0005, 0.6126], ["C", 0.169, 0.1711, 0.6137], ["C", 0.3377, 0.506, 0.6135], ["C", 0.4996, 0.8362, 0.6126], ["C", 0.5019, 0.3358, 0.6115], ["C", 0.6667, 0.6685, 0.6101], ["C", 0.8328, 0.0018, 0.6106], ["C", 0.6629, 0.1665, 0.611], ["C", 0.8324, 0.5018, 0.6124], ["C", 0.9994, 0.8378, 0.6114], ["C", 0.9996, 0.3373, 0.6147], ["Si", 0.1665, 0.6668, 0.5698], ["Si", 0.3322, 0.9997, 0.5691], ["Si", 0.1671, 0.1676, 0.5697], ["Si", 0.334, 0.5012, 0.5697], ["Si", 0.4995, 0.8336, 0.569], ["Si", 0.5002, 0.3338, 0.5687], ["Si", 0.6665, 0.6667, 0.5679], ["Si", 0.8335, 0.0002, 0.5683], ["Si", 0.6656, 0.1664, 0.5683], ["Si", 0.8334, 0.5001, 0.5691], ["Si", 0.0002, 0.8344, 0.5687], ["Si", 0.0005, 0.3348, 0.57], ["C", 0.1667, 0.5, 0.5547], ["C", 0.3333, 0.8333, 0.5547], ["C", 0.1667, 1.0, 0.5547], ["C", 0.3333, 0.3333, 0.5547], ["C", 0.5, 0.6667, 0.5547], ["C", 0.5, 0.1667, 0.5547], ["C", 0.6667, 0.5, 0.5547], ["C", 0.8333, 0.8333, 0.5547], ["C", 0.6667, 1.0, 0.5547], ["C", 0.8333, 0.3333, 0.5547], ["C", 0.0, 0.6667, 0.5547], ["C", 0.0, 0.1667, 0.5547], ["Si", 0.1667, 0.5, 0.5114], ["Si", 0.3333, 0.8333, 0.5114], ["Si", 0.1667, 1.0, 0.5114], ["Si", 0.3333, 0.3333, 0.5114], ["Si", 0.5, 0.6667, 0.5114], ["Si", 0.5, 0.1667, 0.5114], ["Si", 0.6667, 0.5, 0.5114], ["Si", 0.8333, 0.8333, 0.5114], ["Si", 0.6667, 1.0, 0.5114], ["Si", 0.8333, 0.3333, 0.5114], ["Si", 0.0, 0.6667, 0.5114], ["Si", 0.0, 0.1667, 0.5114], ["C", 0.1667, 0.6667, 0.497], ["C", 0.3333, 0.0, 0.497], ["C", 0.1667, 0.1667, 0.497], ["C", 0.3333, 0.5, 0.497], ["C", 0.5, 0.8333, 0.497], ["C", 0.5, 0.3333, 0.497], ["C", 0.6667, 0.6667, 0.497], ["C", 0.8333, 0.0, 0.497], ["C", 0.6667, 0.1667, 0.497], ["C", 0.8333, 0.5, 0.497], ["C", 0.0, 0.8333, 0.497], ["C", 0.0, 0.3333, 0.497], ["Si", 0.1667, 0.6667, 0.4538], ["Si", 0.3333, 0.0, 0.4538], ["Si", 0.1667, 0.1667, 0.4538], ["Si", 0.3333, 0.5, 0.4538], ["Si", 0.5, 0.8333, 0.4538], ["Si", 0.5, 0.3333, 0.4538], ["Si", 0.6667, 0.6667, 0.4538], ["Si", 0.8333, 0.0, 0.4538], ["Si", 0.6667, 0.1667, 0.4538], ["Si", 0.8333, 0.5, 0.4538], ["Si", 0.0, 0.8333, 0.4538], ["Si", 0.0, 0.3333, 0.4538], ["C", 1.0, 0.5, 0.4395], ["C", 0.1667, 0.8333, 0.4395], ["C", 0.0, 0.0, 0.4395], ["C", 0.1667, 0.3333, 0.4395], ["C", 0.3333, 0.6667, 0.4395], ["C", 0.3333, 0.1667, 0.4395], ["C", 0.5, 0.5, 0.4395], ["C", 0.6667, 0.8333, 0.4395], ["C", 0.5, 1.0, 0.4395], ["C", 0.6667, 0.3333, 0.4395], ["C", 0.8333, 0.6667, 0.4395], ["C", 0.8333, 0.1667, 0.4395], ["Si", 1.0, 0.5, 0.3962], ["Si", 0.1667, 0.8333, 0.3962], ["Si", 0.0, 0.0, 0.3962], ["Si", 0.1667, 0.3333, 0.3962], ["Si", 0.3333, 0.6667, 0.3962], ["Si", 0.3333, 0.1667, 0.3962], ["Si", 0.5, 0.5, 0.3962], ["Si", 0.6667, 0.8333, 0.3962], ["Si", 0.5, 1.0, 0.3962], ["Si", 0.6667, 0.3333, 0.3962], ["Si", 0.8333, 0.6667, 0.3962], ["Si", 0.8333, 0.1667, 0.3962], ["C", 0.1667, 0.6667, 0.3818], ["C", 0.3333, 0.0, 0.3818], ["C", 0.1667, 0.1667, 0.3818], ["C", 0.3333, 0.5, 0.3818], ["C", 0.5, 0.8333, 0.3818], ["C", 0.5, 0.3333, 0.3818], ["C", 0.6667, 0.6667, 0.3818], ["C", 0.8333, 0.0, 0.3818], ["C", 0.6667, 0.1667, 0.3818], ["C", 0.8333, 0.5, 0.3818], ["C", 0.0, 0.8333, 0.3818], ["C", 0.0, 0.3333, 0.3818], ["H", 0.1667, 0.6667, 0.3574], ["H", 0.3333, 0.0, 0.3574], ["H", 0.1667, 0.1667, 0.3574], ["H", 0.3333, 0.5, 0.3574], ["H", 0.5, 0.8333, 0.3574], ["H", 0.5, 0.3333, 0.3574], ["H", 0.6667, 0.6667, 0.3574], ["H", 0.8333, 0.0, 0.3574], ["H", 0.6667, 0.1667, 0.3574], ["H", 0.8333, 0.5, 0.3574], ["H", 0.0, 0.8333, 0.3574], ["H", 0.0, 0.3333, 0.3574], ["Si", 0.9974, 0.4959, 0.9988], ["Si", 0.1732, 0.8415, 0.9993], ["Si", 0.9949, 0.005, 0.9989], ["Si", 0.1717, 0.3404, 0.9978], ["Si", 0.3347, 0.6684, 0.0003], ["Si", 0.3387, 0.1692, 0.9994], ["Si", 0.5041, 0.5073, 0.0002], ["Si", 0.6658, 0.8392, 0.0009], ["Si", 0.499, 0.9989, 0.0021], ["Si", 0.6632, 0.3328, 0.9986], ["Si", 0.8353, 0.669, 0.9994], ["Si", 0.8341, 0.1693, 0.0003], ["C", 0.1646, 0.6677, 0.0126], ["C", 0.3351, 0.0034, 0.0156], ["C", 0.1684, 0.1692, 0.0119], ["C", 0.3356, 0.5034, 0.0147], ["C", 0.4988, 0.8334, 0.016], ["C", 0.5008, 0.3367, 0.0142], ["C", 0.671, 0.6731, 0.0142], ["C", 0.8326, 0.0038, 0.0152], ["C", 0.6667, 0.1689, 0.0139], ["C", 0.8319, 0.4993, 0.0132], ["C", 0.0026, 0.8383, 0.0128], ["C", 0.002, 0.3341, 0.0142], ["Si", 0.1659, 0.6666, 0.0569], ["Si", 0.3333, 0.0005, 0.0581], ["Si", 0.167, 0.1672, 0.0565], ["Si", 0.3335, 0.5004, 0.0574], ["Si", 0.4997, 0.8329, 0.0582], ["Si", 0.5001, 0.3337, 0.0573], ["Si", 0.6675, 0.6678, 0.0574], ["Si", 0.8334, 0.0008, 0.0579], ["Si", 0.6669, 0.1675, 0.0575], ["Si", 0.8328, 0.4995, 0.057], ["Si", 0.0005, 0.8344, 0.0569], ["Si", 0.0007, 0.3335, 0.0573], ["C", 0.1667, 0.5, 0.0718], ["C", 0.3333, 0.8333, 0.0718], ["C", 0.1667, 1.0, 0.0718], ["C", 0.3333, 0.3333, 0.0718], ["C", 0.5, 0.6667, 0.0718], ["C", 0.5, 0.1667, 0.0718], ["C", 0.6667, 0.5, 0.0718], ["C", 0.8333, 0.8333, 0.0718], ["C", 0.6667, 1.0, 0.0718], ["C", 0.8333, 0.3333, 0.0718], ["C", 0.0, 0.6667, 0.0718], ["C", 0.0, 0.1667, 0.0718], ["Si", 0.1667, 0.5, 0.1151], ["Si", 0.3333, 0.8333, 0.1151], ["Si", 0.1667, 1.0, 0.1151], ["Si", 0.3333, 0.3333, 0.1151], ["Si", 0.5, 0.6667, 0.1151], ["Si", 0.5, 0.1667, 0.1151], ["Si", 0.6667, 0.5, 0.1151], ["Si", 0.8333, 0.8333, 0.1151], ["Si", 0.6667, 1.0, 0.1151], ["Si", 0.8333, 0.3333, 0.1151], ["Si", 0.0, 0.6667, 0.1151], ["Si", 0.0, 0.1667, 0.1151], ["C", 0.1667, 0.6667, 0.1295], ["C", 0.3333, 0.0, 0.1295], ["C", 0.1667, 0.1667, 0.1295], ["C", 0.3333, 0.5, 0.1295], ["C", 0.5, 0.8333, 0.1295], ["C", 0.5, 0.3333, 0.1295], ["C", 0.6667, 0.6667, 0.1295], ["C", 0.8333, 0.0, 0.1295], ["C", 0.6667, 0.1667, 0.1295], ["C", 0.8333, 0.5, 0.1295], ["C", 0.0, 0.8333, 0.1295], ["C", 0.0, 0.3333, 0.1295], ["Si", 0.1667, 0.6667, 0.1727], ["Si", 0.3333, 0.0, 0.1727], ["Si", 0.1667, 0.1667, 0.1727], ["Si", 0.3333, 0.5, 0.1727], ["Si", 0.5, 0.8333, 0.1727], ["Si", 0.5, 0.3333, 0.1727], ["Si", 0.6667, 0.6667, 0.1727], ["Si", 0.8333, 0.0, 0.1727], ["Si", 0.6667, 0.1667, 0.1727], ["Si", 0.8333, 0.5, 0.1727], ["Si", 0.0, 0.8333, 0.1727], ["Si", 0.0, 0.3333, 0.1727], ["C", 1.0, 0.5, 0.187], ["C", 0.1667, 0.8333, 0.187], ["C", 0.0, 0.0, 0.187], ["C", 0.1667, 0.3333, 0.187], ["C", 0.3333, 0.6667, 0.187], ["C", 0.3333, 0.1667, 0.187], ["C", 0.5, 0.5, 0.187], ["C", 0.6667, 0.8333, 0.187], ["C", 0.5, 1.0, 0.187], ["C", 0.6667, 0.3333, 0.187], ["C", 0.8333, 0.6667, 0.187], ["C", 0.8333, 0.1667, 0.187], ["Si", 1.0, 0.5, 0.2302], ["Si", 0.1667, 0.8333, 0.2302], ["Si", 0.0, 0.0, 0.2302], ["Si", 0.1667, 0.3333, 0.2302], ["Si", 0.3333, 0.6667, 0.2302], ["Si", 0.3333, 0.1667, 0.2302], ["Si", 0.5, 0.5, 0.2302], ["Si", 0.6667, 0.8333, 0.2302], ["Si", 0.5, 1.0, 0.2302], ["Si", 0.6667, 0.3333, 0.2302], ["Si", 0.8333, 0.6667, 0.2302], ["Si", 0.8333, 0.1667, 0.2302], ["C", 0.1667, 0.6667, 0.2447], ["C", 0.3333, 0.0, 0.2447], ["C", 0.1667, 0.1667, 0.2447], ["C", 0.3333, 0.5, 0.2447], ["C", 0.5, 0.8333, 0.2447], ["C", 0.5, 0.3333, 0.2447], ["C", 0.6667, 0.6667, 0.2447], ["C", 0.8333, 0.0, 0.2447], ["C", 0.6667, 0.1667, 0.2447], ["C", 0.8333, 0.5, 0.2447], ["C", 0.0, 0.8333, 0.2447], ["C", 0.0, 0.3333, 0.2447], ["H", 0.1667, 0.6667, 0.2691], ["H", 0.3333, 0.0, 0.2691], ["H", 0.1667, 0.1667, 0.2691], ["H", 0.3333, 0.5, 0.2691], ["H", 0.5, 0.8333, 0.2691], ["H", 0.5, 0.3333, 0.2691], ["H", 0.6667, 0.6667, 0.2691], ["H", 0.8333, 0.0, 0.2691], ["H", 0.6667, 0.1667, 0.2691], ["H", 0.8333, 0.5, 0.2691], ["H", 0.0, 0.8333, 0.2691], ["H", 0.0, 0.3333, 0.2691], ["Be", 0.2262, 0.4914, 0.8395], ["Be", 0.5929, 0.4166, 0.8859], ["O", 0.8334, 0.6827, 0.6619], ["Be", 0.8051, 0.0005, 0.9481], ["O", 0.7562, 0.5008, 0.8244], ["Be", 0.6981, 0.1909, 0.6797], ["O", 0.2818, 0.4902, 0.9043], ["O", 0.6879, 0.1596, 0.7138], ["O", 0.3723, 0.1842, 0.6638], ["Be", 0.0065, 0.5335, 0.7015], ["O", 0.7922, 0.1335, 0.6614], ["Be", 0.7476, 0.0595, 0.7275], ["O", 0.0121, 0.9155, 0.9062], ["O", 0.8296, 0.3219, 0.8514], ["Be", 0.3628, 0.3166, 0.7849], ["Be", 0.2293, 0.2408, 0.8286], ["O", 0.4544, 0.0915, 0.916], ["Be", 0.663, 0.7102, 0.8654], ["O", 0.347, 0.6826, 0.9629], ["Be", 0.8574, 0.0979, 0.8191], ["Be", 0.7546, 0.0082, 0.8812], ["Be", 0.4602, 0.7517, 0.841], ["O", 0.2246, 0.7876, 0.8066], ["O", 0.411, 0.4727, 0.7695], ["O", 0.6569, 0.8657, 0.9638], ["O", 0.1071, 0.8197, 0.8642], ["Be", 0.548, 0.0143, 0.9128], ["Mg", 0.3595, 0.4117, 0.9351], ["O", 0.9874, 0.4676, 0.9615], ["O", 0.5193, 0.5177, 0.9634], ["O", 0.3237, 0.7627, 0.8664], ["Be", 0.4634, 0.608, 0.7924], ["Be", 0.9489, 0.9116, 0.7753], ["O", 0.3483, 0.6985, 0.6659], ["O", 0.8296, 0.758, 0.8598], ["O", 0.9137, 0.8738, 0.7413], ["O", 0.1363, 0.4202, 0.7613], ["O", 0.1905, 0.8656, 0.7504], ["Be", 0.9106, 0.4983, 0.901], ["O", 0.1688, 0.3322, 0.8511], ["Be", 0.5562, 0.0358, 0.8032], ["Mg", 0.0204, 0.0401, 0.7084], ["O", 0.6075, 0.6266, 0.808], ["Mg", 0.5238, 0.5208, 0.7302], ["Be", 0.337, 0.8752, 0.8396], ["O", 0.0739, 0.6084, 0.9027], ["O", 0.6796, 0.8253, 0.6615], ["O", 0.9604, 0.9947, 0.9617], ["O", 0.1876, 0.3623, 0.9613], ["O", 0.572, 0.2832, 0.8648], ["Be", 0.9666, 0.3722, 0.833], ["Be", 0.8464, 0.4999, 0.7725], ["O", 0.4851, 0.8531, 0.9176], ["Be", 0.374, 0.814, 0.7903], ["O", 0.8681, 0.1782, 0.7516], ["O", 0.5168, 0.3568, 0.7115], ["O", 0.8143, 0.9916, 0.7068], ["O", 0.1036, 0.5231, 0.8312], ["Be", 0.9803, 0.703, 0.6766], ["Be", 0.3139, 0.6538, 0.7055], ["Be", 0.0219, 0.2917, 0.7355], ["Be", 0.4947, 0.8386, 0.7485], ["O", 0.4784, 0.9781, 0.9649], ["Be", 0.1381, 0.836, 0.784], ["O", 0.0212, 0.8571, 0.7967], ["O", 0.9581, 0.2685, 0.8065], ["O", 0.4072, 0.3246, 0.8247], ["Be", 0.3529, 0.0058, 0.9499], ["Be", 0.3539, 0.9679, 0.7442], ["O", 0.9475, 0.4013, 0.7236], ["O", 0.5483, 0.5093, 0.6629], ["O", 0.0885, 0.1935, 0.8984], ["Be", 0.4479, 0.2263, 0.7314], ["Be", 0.0707, 0.5149, 0.7487], ["Be", 0.4488, 0.773, 0.8884], ["Be", 0.7508, 0.9798, 0.7784], ["Be", 0.4898, 0.126, 0.8797], ["Be", 0.5297, 0.3526, 0.6774], ["O", 0.5709, 0.1961, 0.813], ["Be", 0.8765, 0.3162, 0.9453], ["O", 0.1358, 0.831, 0.6646], ["Be", 0.7629, 0.5815, 0.8574], ["O", 0.1363, 0.0813, 0.8467], ["O", 0.6992, 0.6912, 0.7136], ["Be", 0.7161, 0.5827, 0.7983], ["Be", 0.3935, 0.0706, 0.6828], ["Be", 0.701, 0.3362, 0.8374], ["O", 0.6514, 0.0863, 0.8846], ["O", 0.752, 0.3239, 0.769], ["Be", 0.8394, 0.6956, 0.7337], ["Be", 0.7593, 0.8528, 0.7276], ["O", 0.3835, 0.0724, 0.7172], ["Mg", 0.1751, 0.5423, 0.9347], ["Be", 0.0996, 0.307, 0.7875], ["O", 0.1923, 0.2418, 0.7937], ["O", 0.9904, 0.5368, 0.6659], ["Be", 0.5858, 0.2609, 0.7807], ["O", 0.3623, 0.159, 0.9618], ["Be", 0.4959, 0.5051, 0.8335], ["Mg", 0.0071, 0.8443, 0.9457], ["Be", 0.1062, 0.6225, 0.8059], ["Be", 0.4613, 0.2133, 0.8357], ["Be", 0.2208, 0.3713, 0.6989], ["Mg", 0.6813, 0.5141, 0.9401], ["O", 0.7726, 0.5886, 0.7646], ["O", 0.4814, 0.9985, 0.6648], ["O", 0.8783, 0.0637, 0.8533], ["O", 0.8178, 0.0009, 0.9126], ["Be", 0.1616, 0.7173, 0.8783], ["O", 0.856, 0.3373, 0.9114], ["Be", 0.6892, 0.6777, 0.6771], ["Be", 0.4896, 0.8302, 0.952], ["O", 0.6546, 0.3283, 0.9606], ["Be", 0.5019, 0.2431, 0.9379], ["O", 0.3851, 0.5837, 0.8286], ["O", 0.4589, 0.9589, 0.7687], ["O", 0.3973, 0.6949, 0.7714], ["O", 0.1908, 0.3617, 0.665], ["Be", 0.8239, 0.2253, 0.7828], ["O", 0.1617, 0.6306, 0.7198], ["O", 0.8757, 0.9805, 0.7953], ["O", 0.6648, 0.8991, 0.7503], ["O", 0.5859, 0.5404, 0.8646], ["O", 0.8425, 0.67, 0.9618], ["O", 0.9729, 0.0086, 0.6633], ["O", 0.0134, 0.5732, 0.7759], ["O", 0.5805, 0.7935, 0.8671], ["O", 0.4371, 0.8167, 0.7148], ["Be", 0.9821, 0.0422, 0.912], ["O", 0.1922, 0.8725, 0.9616], ["O", 0.5082, 0.3668, 0.9165], ["O", 0.7157, 0.0756, 0.7995], ["O", 0.113, 0.2411, 0.718], ["Be", 0.1998, 0.9862, 0.8581], ["O", 0.45, 0.2477, 0.7665], ["O", 0.9586, 0.6721, 0.7128], ["Be", 0.7784, 0.2488, 0.8832], ["Be", 0.1858, 0.3505, 0.8883], ["O", 0.6576, 0.3085, 0.6637], ["O", 0.3645, 0.0392, 0.8526], ["Be", 0.8128, 0.9912, 0.6724], ["Be", 0.796, 0.2802, 0.7354], ["O", 0.4724, 0.8825, 0.821], ["Be", 0.0507, 0.155, 0.8639], ["Be", 0.9705, 0.8096, 0.8808], ["Mg", 0.9458, 0.9173, 0.8306], ["O", 0.832, 0.1657, 0.9621], ["Be", 0.4477, 0.8507, 0.6815], ["Be", 0.3066, 0.518, 0.7533], ["O", 0.3327, 0.5205, 0.7163], ["Be", 0.1121, 0.7423, 0.7283], ["O", 0.7824, 0.5276, 0.8919]]}, "structure_after_r2scan": {"lattice_angstrom": [[9.228, 5.328, 0.0], [-9.228, 5.328, 0.0], [0.0, 0.0, 43.742]], "sites_fractional": [["Si", 0.999, 0.5043, 0.6287], ["Si", 0.1609, 0.8325, 0.6278], ["Si", 0.9985, 0.0015, 0.6265], ["Si", 0.1712, 0.3376, 0.6289], ["Si", 0.3339, 0.6683, 0.6282], ["Si", 0.3372, 0.1685, 0.6266], ["Si", 0.5066, 0.501, 0.6263], ["Si", 0.6668, 0.8298, 0.6244], ["Si", 0.496, 0.9985, 0.6256], ["Si", 0.6675, 0.3298, 0.626], ["Si", 0.8328, 0.6689, 0.6245], ["Si", 0.8285, 0.1624, 0.625], ["C", 0.1668, 0.6672, 0.6134], ["C", 0.3299, 0.9982, 0.6127], ["C", 0.1689, 0.1688, 0.6137], ["C", 0.3376, 0.5033, 0.6136], ["C", 0.4997, 0.8338, 0.6126], ["C", 0.5019, 0.3332, 0.6118], ["C", 0.6666, 0.6659, 0.6104], ["C", 0.8326, 0.9994, 0.6108], ["C", 0.6635, 0.1642, 0.6112], ["C", 0.8325, 0.4995, 0.6125], ["C", 0.9995, 0.8355, 0.6115], ["C", 0.9995, 0.3347, 0.6147], ["Si", 0.1666, 0.6664, 0.5697], ["Si", 0.332, 0.9992, 0.5691], ["Si", 0.1672, 0.1671, 0.5697], ["Si", 0.3342, 0.5008, 0.5697], ["Si", 0.4997, 0.8333, 0.569], ["Si", 0.5003, 0.3334, 0.5688], ["Si", 0.6665, 0.6663, 0.5681], ["Si", 0.8333, 0.9997, 0.5683], ["Si", 0.6657, 0.166, 0.5684], ["Si", 0.8332, 0.4996, 0.5691], ["Si", 0.0002, 0.834, 0.5688], ["Si", 0.0003, 0.3341, 0.57], ["C", 0.1667, 0.5, 0.5547], ["C", 0.3333, 0.8333, 0.5547], ["C", 0.1667, 1.0, 0.5547], ["C", 0.3333, 0.3333, 0.5547], ["C", 0.5, 0.6667, 0.5547], ["C", 0.5, 0.1667, 0.5547], ["C", 0.6667, 0.5, 0.5547], ["C", 0.8333, 0.8333, 0.5547], ["C", 0.6667, 1.0, 0.5547], ["C", 0.8333, 0.3333, 0.5547], ["C", 0.0, 0.6667, 0.5547], ["C", 0.0, 0.1667, 0.5547], ["Si", 0.1667, 0.5, 0.5114], ["Si", 0.3333, 0.8333, 0.5114], ["Si", 0.1667, 1.0, 0.5114], ["Si", 0.3333, 0.3333, 0.5114], ["Si", 0.5, 0.6667, 0.5114], ["Si", 0.5, 0.1667, 0.5114], ["Si", 0.6667, 0.5, 0.5114], ["Si", 0.8333, 0.8333, 0.5114], ["Si", 0.6667, 1.0, 0.5114], ["Si", 0.8333, 0.3333, 0.5114], ["Si", 0.0, 0.6667, 0.5114], ["Si", 0.0, 0.1667, 0.5114], ["C", 0.1667, 0.6667, 0.497], ["C", 0.3333, 0.0, 0.497], ["C", 0.1667, 0.1667, 0.497], ["C", 0.3333, 0.5, 0.497], ["C", 0.5, 0.8333, 0.497], ["C", 0.5, 0.3333, 0.497], ["C", 0.6667, 0.6667, 0.497], ["C", 0.8333, 0.0, 0.497], ["C", 0.6667, 0.1667, 0.497], ["C", 0.8333, 0.5, 0.497], ["C", 0.0, 0.8333, 0.497], ["C", 0.0, 0.3333, 0.497], ["Si", 0.1667, 0.6667, 0.4538], ["Si", 0.3333, 0.0, 0.4538], ["Si", 0.1667, 0.1667, 0.4538], ["Si", 0.3333, 0.5, 0.4538], ["Si", 0.5, 0.8333, 0.4538], ["Si", 0.5, 0.3333, 0.4538], ["Si", 0.6667, 0.6667, 0.4538], ["Si", 0.8333, 0.0, 0.4538], ["Si", 0.6667, 0.1667, 0.4538], ["Si", 0.8333, 0.5, 0.4538], ["Si", 0.0, 0.8333, 0.4538], ["Si", 0.0, 0.3333, 0.4538], ["C", 1.0, 0.5, 0.4395], ["C", 0.1667, 0.8333, 0.4395], ["C", 0.0, 0.0, 0.4395], ["C", 0.1667, 0.3333, 0.4395], ["C", 0.3333, 0.6667, 0.4395], ["C", 0.3333, 0.1667, 0.4395], ["C", 0.5, 0.5, 0.4395], ["C", 0.6667, 0.8333, 0.4395], ["C", 0.5, 1.0, 0.4395], ["C", 0.6667, 0.3333, 0.4395], ["C", 0.8333, 0.6667, 0.4395], ["C", 0.8333, 0.1667, 0.4395], ["Si", 1.0, 0.5, 0.3962], ["Si", 0.1667, 0.8333, 0.3962], ["Si", 0.0, 0.0, 0.3962], ["Si", 0.1667, 0.3333, 0.3962], ["Si", 0.3333, 0.6667, 0.3962], ["Si", 0.3333, 0.1667, 0.3962], ["Si", 0.5, 0.5, 0.3962], ["Si", 0.6667, 0.8333, 0.3962], ["Si", 0.5, 1.0, 0.3962], ["Si", 0.6667, 0.3333, 0.3962], ["Si", 0.8333, 0.6667, 0.3962], ["Si", 0.8333, 0.1667, 0.3962], ["C", 0.1667, 0.6667, 0.3818], ["C", 0.3333, 0.0, 0.3818], ["C", 0.1667, 0.1667, 0.3818], ["C", 0.3333, 0.5, 0.3818], ["C", 0.5, 0.8333, 0.3818], ["C", 0.5, 0.3333, 0.3818], ["C", 0.6667, 0.6667, 0.3818], ["C", 0.8333, 0.0, 0.3818], ["C", 0.6667, 0.1667, 0.3818], ["C", 0.8333, 0.5, 0.3818], ["C", 0.0, 0.8333, 0.3818], ["C", 0.0, 0.3333, 0.3818], ["H", 0.1667, 0.6667, 0.3574], ["H", 0.3333, 0.0, 0.3574], ["H", 0.1667, 0.1667, 0.3574], ["H", 0.3333, 0.5, 0.3574], ["H", 0.5, 0.8333, 0.3574], ["H", 0.5, 0.3333, 0.3574], ["H", 0.6667, 0.6667, 0.3574], ["H", 0.8333, 0.0, 0.3574], ["H", 0.6667, 0.1667, 0.3574], ["H", 0.8333, 0.5, 0.3574], ["H", 0.0, 0.8333, 0.3574], ["H", 0.0, 0.3333, 0.3574], ["Si", 0.9958, 0.4924, 0.9989], ["Si", 0.172, 0.8382, 0.9995], ["Si", 0.9937, 0.0018, 0.999], ["Si", 0.1706, 0.3371, 0.9981], ["Si", 0.3334, 0.6651, 0.0005], ["Si", 0.3378, 0.1664, 0.9996], ["Si", 0.5027, 0.504, 0.0002], ["Si", 0.6645, 0.8358, 0.0012], ["Si", 0.4981, 0.996, 0.0022], ["Si", 0.6624, 0.3298, 0.9989], ["Si", 0.8337, 0.6655, 0.9997], ["Si", 0.8329, 0.1659, 0.0007], ["C", 0.1634, 0.6649, 0.0126], ["C", 0.3344, 0.0009, 0.0156], ["C", 0.1674, 0.1662, 0.0118], ["C", 0.3346, 0.5005, 0.0147], ["C", 0.4977, 0.8308, 0.0161], ["C", 0.4999, 0.3341, 0.0142], ["C", 0.6696, 0.6701, 0.0142], ["C", 0.8317, 0.0009, 0.0153], ["C", 0.6657, 0.1659, 0.014], ["C", 0.8312, 0.4968, 0.0133], ["C", 0.0013, 0.8354, 0.0128], ["C", 0.0011, 0.3313, 0.0143], ["Si", 0.1656, 0.666, 0.0568], ["Si", 0.3332, 0.0001, 0.058], ["Si", 0.1668, 0.1666, 0.0565], ["Si", 0.3335, 0.4999, 0.0574], ["Si", 0.4995, 0.8324, 0.0583], ["Si", 0.4999, 0.3333, 0.0573], ["Si", 0.6671, 0.6674, 0.0574], ["Si", 0.8332, 0.0003, 0.0579], ["Si", 0.6666, 0.1669, 0.0575], ["Si", 0.8326, 0.4989, 0.057], ["Si", 0.0003, 0.8339, 0.0569], ["Si", 0.0005, 0.3329, 0.0573], ["C", 0.1667, 0.5, 0.0718], ["C", 0.3333, 0.8333, 0.0718], ["C", 0.1667, 1.0, 0.0718], ["C", 0.3333, 0.3333, 0.0718], ["C", 0.5, 0.6667, 0.0718], ["C", 0.5, 0.1667, 0.0718], ["C", 0.6667, 0.5, 0.0718], ["C", 0.8333, 0.8333, 0.0718], ["C", 0.6667, 1.0, 0.0718], ["C", 0.8333, 0.3333, 0.0718], ["C", 0.0, 0.6667, 0.0718], ["C", 0.0, 0.1667, 0.0718], ["Si", 0.1667, 0.5, 0.1151], ["Si", 0.3333, 0.8333, 0.1151], ["Si", 0.1667, 1.0, 0.1151], ["Si", 0.3333, 0.3333, 0.1151], ["Si", 0.5, 0.6667, 0.1151], ["Si", 0.5, 0.1667, 0.1151], ["Si", 0.6667, 0.5, 0.1151], ["Si", 0.8333, 0.8333, 0.1151], ["Si", 0.6667, 1.0, 0.1151], ["Si", 0.8333, 0.3333, 0.1151], ["Si", 0.0, 0.6667, 0.1151], ["Si", 0.0, 0.1667, 0.1151], ["C", 0.1667, 0.6667, 0.1295], ["C", 0.3333, 0.0, 0.1295], ["C", 0.1667, 0.1667, 0.1295], ["C", 0.3333, 0.5, 0.1295], ["C", 0.5, 0.8333, 0.1295], ["C", 0.5, 0.3333, 0.1295], ["C", 0.6667, 0.6667, 0.1295], ["C", 0.8333, 0.0, 0.1295], ["C", 0.6667, 0.1667, 0.1295], ["C", 0.8333, 0.5, 0.1295], ["C", 0.0, 0.8333, 0.1295], ["C", 0.0, 0.3333, 0.1295], ["Si", 0.1667, 0.6667, 0.1727], ["Si", 0.3333, 0.0, 0.1727], ["Si", 0.1667, 0.1667, 0.1727], ["Si", 0.3333, 0.5, 0.1727], ["Si", 0.5, 0.8333, 0.1727], ["Si", 0.5, 0.3333, 0.1727], ["Si", 0.6667, 0.6667, 0.1727], ["Si", 0.8333, 0.0, 0.1727], ["Si", 0.6667, 0.1667, 0.1727], ["Si", 0.8333, 0.5, 0.1727], ["Si", 0.0, 0.8333, 0.1727], ["Si", 0.0, 0.3333, 0.1727], ["C", 1.0, 0.5, 0.187], ["C", 0.1667, 0.8333, 0.187], ["C", 0.0, 0.0, 0.187], ["C", 0.1667, 0.3333, 0.187], ["C", 0.3333, 0.6667, 0.187], ["C", 0.3333, 0.1667, 0.187], ["C", 0.5, 0.5, 0.187], ["C", 0.6667, 0.8333, 0.187], ["C", 0.5, 1.0, 0.187], ["C", 0.6667, 0.3333, 0.187], ["C", 0.8333, 0.6667, 0.187], ["C", 0.8333, 0.1667, 0.187], ["Si", 1.0, 0.5, 0.2302], ["Si", 0.1667, 0.8333, 0.2302], ["Si", 0.0, 0.0, 0.2302], ["Si", 0.1667, 0.3333, 0.2302], ["Si", 0.3333, 0.6667, 0.2302], ["Si", 0.3333, 0.1667, 0.2302], ["Si", 0.5, 0.5, 0.2302], ["Si", 0.6667, 0.8333, 0.2302], ["Si", 0.5, 1.0, 0.2302], ["Si", 0.6667, 0.3333, 0.2302], ["Si", 0.8333, 0.6667, 0.2302], ["Si", 0.8333, 0.1667, 0.2302], ["C", 0.1667, 0.6667, 0.2447], ["C", 0.3333, 0.0, 0.2447], ["C", 0.1667, 0.1667, 0.2447], ["C", 0.3333, 0.5, 0.2447], ["C", 0.5, 0.8333, 0.2447], ["C", 0.5, 0.3333, 0.2447], ["C", 0.6667, 0.6667, 0.2447], ["C", 0.8333, 0.0, 0.2447], ["C", 0.6667, 0.1667, 0.2447], ["C", 0.8333, 0.5, 0.2447], ["C", 0.0, 0.8333, 0.2447], ["C", 0.0, 0.3333, 0.2447], ["H", 0.1667, 0.6667, 0.2691], ["H", 0.3333, 0.0, 0.2691], ["H", 0.1667, 0.1667, 0.2691], ["H", 0.3333, 0.5, 0.2691], ["H", 0.5, 0.8333, 0.2691], ["H", 0.5, 0.3333, 0.2691], ["H", 0.6667, 0.6667, 0.2691], ["H", 0.8333, 0.0, 0.2691], ["H", 0.6667, 0.1667, 0.2691], ["H", 0.8333, 0.5, 0.2691], ["H", 0.0, 0.8333, 0.2691], ["H", 0.0, 0.3333, 0.2691], ["Be", 0.2283, 0.4802, 0.8403], ["Be", 0.5945, 0.4065, 0.8858], ["O", 0.8345, 0.6786, 0.6622], ["Be", 0.8027, 0.9949, 0.9485], ["O", 0.758, 0.4886, 0.824], ["Be", 0.6972, 0.1845, 0.6799], ["O", 0.2796, 0.4773, 0.9042], ["O", 0.6882, 0.1509, 0.7141], ["O", 0.3712, 0.1792, 0.664], ["Be", 0.0083, 0.5242, 0.7008], ["O", 0.7927, 0.1291, 0.6619], ["Be", 0.7493, 0.051, 0.7276], ["O", 0.0029, 0.9008, 0.9062], ["O", 0.8307, 0.3079, 0.8511], ["Be", 0.3638, 0.3044, 0.7846], ["Be", 0.2303, 0.2286, 0.8287], ["O", 0.4558, 0.0855, 0.9161], ["Be", 0.6671, 0.7002, 0.8647], ["O", 0.3454, 0.6769, 0.9631], ["Be", 0.8585, 0.0849, 0.8191], ["Be", 0.7485, 0.991, 0.881], ["Be", 0.4622, 0.7403, 0.8414], ["O", 0.2268, 0.7752, 0.8068], ["O", 0.4109, 0.4609, 0.7694], ["O", 0.6547, 0.8614, 0.9641], ["O", 0.1103, 0.8101, 0.8653], ["Be", 0.5476, 0.0065, 0.9135], ["Mg", 0.3573, 0.4003, 0.9355], ["O", 0.9845, 0.4617, 0.9616], ["O", 0.517, 0.5114, 0.9634], ["O", 0.3266, 0.7507, 0.8664], ["Be", 0.4642, 0.5959, 0.7923], ["Be", 0.9513, 0.9001, 0.7751], ["O", 0.349, 0.6932, 0.6659], ["O", 0.8326, 0.7462, 0.859], ["O", 0.9156, 0.8644, 0.7412], ["O", 0.1378, 0.4097, 0.7611], ["O", 0.1941, 0.8529, 0.7504], ["Be", 0.913, 0.4882, 0.901], ["O", 0.1696, 0.3193, 0.8513], ["Be", 0.5579, 0.0245, 0.8031], ["Mg", 0.0214, 0.0315, 0.7077], ["O", 0.6089, 0.6153, 0.8076], ["Mg", 0.5239, 0.512, 0.7298], ["Be", 0.341, 0.8642, 0.8397], ["O", 0.0766, 0.5964, 0.9026], ["O", 0.6792, 0.8206, 0.6619], ["O", 0.9583, 0.9895, 0.9617], ["O", 0.1864, 0.3575, 0.9614], ["O", 0.5743, 0.273, 0.8647], ["Be", 0.968, 0.3587, 0.8327], ["Be", 0.8493, 0.4888, 0.7724], ["O", 0.4843, 0.8453, 0.9177], ["Be", 0.376, 0.8028, 0.7903], ["O", 0.8719, 0.1705, 0.7511], ["O", 0.5159, 0.3478, 0.7116], ["O", 0.8155, 0.9834, 0.7069], ["O", 0.1049, 0.5099, 0.8313], ["Be", 0.9813, 0.6963, 0.6765], ["Be", 0.316, 0.6457, 0.7048], ["Be", 0.0241, 0.2829, 0.735], ["Be", 0.4963, 0.8285, 0.7482], ["O", 0.4754, 0.9722, 0.9649], ["Be", 0.1406, 0.8226, 0.7839], ["O", 0.0249, 0.8461, 0.7964], ["O", 0.9594, 0.2551, 0.8061], ["O", 0.4084, 0.3124, 0.8248], ["Be", 0.3504, 0.0008, 0.9505], ["Be", 0.3563, 0.9573, 0.7438], ["O", 0.9489, 0.3929, 0.7233], ["O", 0.5482, 0.5045, 0.6632], ["O", 0.0863, 0.1801, 0.8987], ["Be", 0.4487, 0.2167, 0.7313], ["Be", 0.0726, 0.505, 0.7484], ["Be", 0.4516, 0.7635, 0.8889], ["Be", 0.7436, 0.9553, 0.78], ["Be", 0.4959, 0.1156, 0.8797], ["Be", 0.5292, 0.3464, 0.6772], ["O", 0.573, 0.184, 0.813], ["Be", 0.8741, 0.3093, 0.9456], ["O", 0.1367, 0.8269, 0.6649], ["Be", 0.7659, 0.5698, 0.8569], ["O", 0.1392, 0.0702, 0.8471], ["O", 0.6996, 0.6823, 0.7138], ["Be", 0.7183, 0.5716, 0.798], ["Be", 0.3912, 0.0635, 0.6824], ["Be", 0.7033, 0.3246, 0.8372], ["O", 0.6475, 0.0752, 0.8844], ["O", 0.7541, 0.3125, 0.7691], ["Be", 0.8412, 0.686, 0.7336], ["Be", 0.7613, 0.844, 0.7275], ["O", 0.383, 0.0631, 0.7171], ["Mg", 0.1742, 0.5301, 0.9355], ["Be", 0.1005, 0.2939, 0.787], ["O", 0.1933, 0.2288, 0.7936], ["O", 0.9909, 0.5324, 0.6657], ["Be", 0.588, 0.2488, 0.7807], ["O", 0.3623, 0.1557, 0.9618], ["Be", 0.4977, 0.493, 0.8334], ["Mg", 0.0042, 0.8382, 0.9462], ["Be", 0.1086, 0.6098, 0.8061], ["Be", 0.463, 0.2013, 0.8357], ["Be", 0.2231, 0.3632, 0.6985], ["Mg", 0.6801, 0.5087, 0.9404], ["O", 0.7756, 0.5778, 0.7644], ["O", 0.4807, 0.9929, 0.665], ["O", 0.8778, 0.0504, 0.8534], ["O", 0.8129, 0.9908, 0.9128], ["Be", 0.1654, 0.7072, 0.8787], ["O", 0.8564, 0.3264, 0.9113], ["Be", 0.6894, 0.6718, 0.677], ["Be", 0.4872, 0.8241, 0.9524], ["O", 0.6543, 0.3237, 0.9607], ["Be", 0.503, 0.2375, 0.9381], ["O", 0.3873, 0.5723, 0.8291], ["O", 0.4606, 0.9484, 0.7688], ["O", 0.3995, 0.6844, 0.7715], ["O", 0.1899, 0.3568, 0.665], ["Be", 0.8254, 0.2113, 0.7824], ["O", 0.1632, 0.6205, 0.7194], ["O", 0.8743, 0.9643, 0.7957], ["O", 0.6658, 0.8876, 0.7505], ["O", 0.589, 0.5305, 0.8643], ["O", 0.8404, 0.6647, 0.9621], ["O", 0.973, 0.0046, 0.6632], ["O", 0.0159, 0.5615, 0.776], ["O", 0.5859, 0.7856, 0.8676], ["O", 0.4377, 0.8097, 0.7149], ["Be", 0.9761, 0.0295, 0.9123], ["O", 0.1902, 0.8694, 0.9617], ["O", 0.5094, 0.36, 0.9163], ["O", 0.7168, 0.0619, 0.7993], ["O", 0.1163, 0.2328, 0.7179], ["Be", 0.2035, 0.9754, 0.8584], ["O", 0.4523, 0.2369, 0.7666], ["O", 0.9606, 0.6644, 0.7128], ["Be", 0.7792, 0.2367, 0.8831], ["Be", 0.184, 0.337, 0.8884], ["O", 0.6575, 0.3035, 0.6641], ["O", 0.3678, 0.0272, 0.8524], ["Be", 0.8131, 0.9859, 0.6723], ["Be", 0.7989, 0.2706, 0.7354], ["O", 0.4755, 0.871, 0.8211], ["Be", 0.0504, 0.1413, 0.8641], ["Be", 0.9699, 0.7953, 0.8811], ["Mg", 0.9509, 0.9059, 0.8305], ["O", 0.8301, 0.16, 0.9624], ["Be", 0.4486, 0.8454, 0.6813], ["Be", 0.3072, 0.5066, 0.753], ["O", 0.3348, 0.5124, 0.7162], ["Be", 0.1149, 0.7333, 0.7277], ["O", 0.7868, 0.5186, 0.8912]]}, "definitions": "The barrier for holes is the channel's valence edge less the insulator's, and that for electrons is the insulator's conduction edge less the channel's. By our own rule, the glass's valence edge passes over one filled level for every 20 anions, which in oxides usually puts it 0.2 to 0.7 eV under the highest, and with nitrogen can put it further. Its conduction edge passes over up to as many empty levels that are spread over fewer than ten atoms.", "run_times": ["r²SCAN and HSE06 on the channel's crystal (8 atoms): 8 s on 16 vCPUs (Intel Xeon).", "melt, quench and vibrations of the glass with PET-MAD, 6 runs (150 atoms): 2,165 to 2,335 s each on 4 vCPUs (Intel Xeon).", "r²SCAN relaxation of the glass in the DFT code, 6 runs (150 atoms): 106 to 310 s each on 16 vCPUs (AMD EPYC, Intel Xeon).", "levels of the glass in the DFT code, once with HSE06 and twice with dielectric-dependent PBE0, 6 runs (150 atoms): 158 to 509 s each on 16 vCPUs (AMD EPYC, Intel Xeon).", "melt and quench of the insulator on the channel with PET-MAD, 10 runs (320 atoms): 1,686 to 2,667 s each on 16 vCPUs (AMD EPYC).", "r²SCAN relaxation of the stack in the DFT code, 10 runs (416 atoms): 156 to 467 s each on 16 vCPUs (AMD EPYC, Intel Xeon)."]}